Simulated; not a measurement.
{"material": "amorphous Si₆₈N₂₅H₇ at 2.479 g/cm³", "family": "covalent amorphous films", "design": {"base": "Si", "second": "N", "second_percent": 25, "third": "H", "third_percent": 7, "fourth": null, "fourth_percent": 0, "packing": 98}, "nominal_atomic_percent": {"H": 7.0, "N": 25.0, "Si": 68.0}, "method": "One cell of this glass, which learned potentials quenched from the melt and DFT then relaxed. One cell's values scatter about the glass's. Springs hindered gas molecules from forming while it was hot, and where there is Si they also hinder any O from bonding to C or H. The density is an input. So fast a quench leaves far more dangling bonds than a real film has, and the composition may really crystallise or unmix. VASP then calculated the cells in r²SCAN+rVV10 at one k-point, without spin. A cell counts as relaxed if no force is over 0.15 eV/Å. A learned potential proposes how the ions follow a strain or a field, and directions in which it slides are pinned. That can leave one cell's modulus a fifth too high. The moduli are Voigt's averages, an upper bound. Neighbours are counted within 0.4 Å of the sum of their covalent radii but not across four-membered rings, and their means are over the atoms other than hydrogen. The mean bond length averages each kind of bond's median, and leaves out bonds to hydrogen. The formation energy is from the elements' crystals and molecules, whose runs had their own cutoff and k-meshes, with no correction. The electrons' responses are plain r²SCAN's. The spectrum is of independent electrons on a finer mesh, with the empty bands raised by HSE06's shift. The index is at 633 nm, from ε∞ in a finite field, with that spectrum's dispersion. A defect's absorption can pull a cell's index below √ε∞.", "check_against_measurements": {"summary": "Against measurements on deposited films, at their measured densities, this method's mean error, and its root-mean-square error in a change, were: Young's modulus 15% high and 31% (9 cases, and 4 with no value); index 31% high and 76% (10 cases, and 7 with no value); dielectric constant κ 4% low and 23% (13 cases, and 1 with no value). Over amorphous materials of all sorts, they were 1% high and 2% for 50 bond lengths, and 1% high and 13% for 53 coordination numbers. The index did no better than predicting no change. No formation energy or thermal conductivity was compared.", "properties": {"Young's modulus": {"bar": "missed, with an error in a change of 31%, against a bar of 22% and 143% for predicting no change", "least_change_taken_as_resolved": "37%"}, "dielectric constant κ": {"bar": "missed, with an error in a change of 23%, against a bar of 15% and 40% for predicting no change", "least_change_taken_as_resolved": "27%"}, "mean bond length": {"bar": "missed, with an error in a change of 2.7% among films, against a bar of 2% and 22% for predicting no change", "least_change_taken_as_resolved": "4%"}, "mean coordination number": {"bar": "missed, with an error in a change of 13% (15% among films), against a bar of 10% and 69% for predicting no change", "least_change_taken_as_resolved": "17%"}}, "failed": {"refractive index": "an error in a change of 76%, against a bar of 3.5% and 18% for predicting no change"}}, "atoms_in_the_cell": {"H": 7, "N": 27, "Si": 72}, "density_g_per_cm3": 2.479, "youngs_modulus_gpa": 132.566, "mean_coordination": 3.727, "mean_bond_length_angstrom": 2.087, "formation_energy_ev_per_atom": -0.278, "pressure_gpa": -0.029, "bulk_modulus_gpa": 87.935, "shear_modulus_gpa": 53.08, "hse06_gap_between_levels_at_gamma_ev": 0.928, "failures": ["It gave no response to a field. Its ε∞ was very uneven or far too large, as a level in the gap can make it, and is left out."], "structure_from_the_learned_potential": {"cubic_cell_side_angstrom": 11.727, "positions_angstrom": {"H": [[10.621, 1.46, 5.002], [2.647, 7.181, 3.962], [10.061, 4.206, 5.086], [0.422, 4.158, 5.558], [9.744, 3.899, 7.303], [6.875, 4.314, 4.232], [9.998, 6.153, 3.766]], "N": [[2.946, 4.603, 5.51], [4.184, 2.17, 4.548], [0.167, 8.115, 3.608], [8.875, 0.366, 3.324], [10.531, 8.577, 5.917], [4.016, 7.711, 9.92], [7.552, 5.357, 7.248], [9.135, 5.029, 9.526], [7.835, 7.506, 5.583], [11.549, 1.258, 2.587], [3.502, 9.11, 7.526], [1.025, 6.742, 5.882], [1.931, 0.545, 4.3], [2.074, 9.448, 5.091], [8.591, 8.666, 8.051], [4.144, 11.341, 5.856], [1.844, 3.189, 3.313], [5.997, 7.638, 7.805], [9.003, 9.182, 3.65], [10.055, 6.48, 7.138], [11.266, 10.739, 4.24], [5.08, 3.983, 7.341], [4.459, 4.527, 3.179], [1.253, 4.798, 7.865], [2.399, 1.201, 1.438], [3.562, 6.27, 7.624], [5.422, 6.015, 5.466]], "Si": [[8.304, 6.948, 0.512], [10.17, 0.065, 7.623], [7.217, 8.924, 11.255], [0.227, 8.666, 8.717], [7.721, 2.449, 5.645], [10.538, 0.559, 3.834], [4.248, 5.216, 6.447], [8.418, 3.884, 2.342], [6.476, 0.579, 8.538], [10.626, 9.122, 4.299], [4.269, 1.112, 9.144], [5.89, 1.686, 4.446], [2.698, 6.557, 1.279], [6.54, 10.401, 1.446], [5.091, 2.038, 11.322], [7.176, 2.714, 9.354], [0.595, 7.791, 1.963], [7.274, 7.955, 8.987], [1.531, 7.853, 4.638], [6.703, 0.928, 0.848], [10.825, 1.168, 0.971], [3.325, 3.621, 4.129], [4.386, 3.706, 8.938], [0.516, 7.911, 10.794], [11.5, 7.384, 6.85], [11.602, 4.459, 0.523], [7.752, 1.722, 2.918], [9.142, 7.866, 6.605], [2.621, 6.819, 10.63], [3.222, 1.006, 5.398], [1.398, 5.07, 6.147], [10.195, 4.675, 3.684], [7.562, 8.239, 4.025], [0.696, 4.434, 2.721], [9.664, 3.142, 0.565], [4.763, 8.851, 11.023], [4.418, 10.075, 2.423], [1.026, 3.177, 8.511], [3.498, 10.851, 10.327], [5.474, 9.294, 4.354], [3.651, 9.652, 5.878], [0.889, 11.522, 7.245], [9.267, 3.335, 10.033], [1.507, 1.502, 2.905], [5.864, 11.312, 5.339], [7.647, 0.501, 10.512], [2.64, 5.318, 8.809], [10.245, 10.635, 0.836], [10.806, 1.895, 8.998], [2.217, 9.927, 8.477], [0.474, 1.221, 10.824], [6.717, 6.853, 2.286], [1.1, 10.912, 5.004], [6.66, 6.644, 6.499], [4.294, 7.717, 8.199], [2.039, 11.612, 0.274], [5.84, 5.328, 3.865], [7.761, 5.881, 10.242], [8.979, 10.368, 10.69], [8.649, 10.51, 2.546], [3.106, 2.62, 0.624], [5.839, 4.25, 10.733], [6.802, 3.78, 7.272], [9.203, 5.181, 7.789], [10.799, 6.711, 0.528], [4.057, 4.628, 1.465], [1.434, 3.373, 10.843], [7.867, 0.338, 6.643], [9.861, 9.737, 8.705], [4.62, 7.948, 1.49], [0.67, 9.698, 0.637], [2.409, 1.541, 7.574]]}}, "structure_relaxed_by_dft": {"cubic_cell_side_angstrom": 11.727, "positions_angstrom": {"H": [[10.769, 1.389, 5.037], [2.648, 7.026, 3.945], [10.134, 4.266, 5.029], [0.355, 4.107, 5.686], [9.802, 3.896, 7.243], [6.505, 4.14, 4.121], [10.148, 6.249, 3.719]], "N": [[2.892, 4.521, 5.657], [4.209, 2.13, 4.573], [0.201, 8.063, 3.588], [8.954, 0.328, 3.41], [10.527, 8.555, 5.887], [4.044, 7.8, 9.894], [7.559, 5.314, 7.213], [9.173, 4.995, 9.484], [7.827, 7.473, 5.563], [11.581, 1.173, 2.563], [3.509, 9.1, 7.489], [1.007, 6.705, 5.903], [2.024, 0.357, 4.202], [2.125, 9.336, 5.056], [8.563, 8.719, 8.018], [4.175, 11.286, 5.835], [1.762, 2.988, 3.53], [6.007, 7.615, 7.786], [9.012, 9.141, 3.614], [10.037, 6.51, 7.164], [11.318, 10.658, 4.186], [5.09, 3.941, 7.348], [4.124, 4.609, 3.259], [1.225, 4.831, 7.955], [2.418, 1.248, 1.394], [3.581, 6.253, 7.672], [5.38, 5.985, 5.468]], "Si": [[8.378, 6.99, 0.476], [10.213, 0.05, 7.59], [7.268, 9.0, 11.273], [0.216, 8.665, 8.706], [7.789, 2.414, 5.628], [10.622, 0.499, 3.857], [4.234, 5.184, 6.496], [8.446, 3.945, 2.383], [6.356, 0.544, 8.546], [10.642, 9.067, 4.261], [4.109, 1.216, 8.95], [5.904, 1.662, 4.48], [2.804, 6.935, 1.192], [6.556, 10.577, 1.481], [5.324, 2.547, 0.172], [7.236, 2.649, 9.291], [0.626, 7.876, 1.921], [7.285, 7.955, 8.958], [1.553, 7.75, 4.624], [6.896, 1.14, 1.032], [10.802, 1.163, 0.973], [3.236, 3.53, 4.287], [4.369, 3.637, 8.95], [0.524, 7.901, 10.769], [11.485, 7.388, 6.849], [11.604, 4.35, 0.549], [7.915, 1.787, 3.189], [9.119, 7.881, 6.586], [2.666, 6.89, 10.594], [3.229, 0.919, 5.352], [1.35, 5.038, 6.233], [10.29, 4.768, 3.638], [7.574, 8.172, 3.986], [0.804, 4.325, 2.76], [9.625, 3.121, 0.572], [4.806, 8.971, 10.946], [4.415, 10.153, 2.349], [1.0, 3.178, 8.501], [3.492, 10.975, 10.245], [5.533, 9.312, 4.268], [3.7, 9.597, 5.825], [0.889, 11.47, 7.164], [9.303, 3.31, 10.028], [1.536, 1.393, 2.902], [5.912, 11.278, 5.332], [7.381, 0.497, 10.577], [2.67, 5.296, 8.858], [10.204, 10.657, 0.784], [10.82, 1.87, 8.982], [2.199, 9.926, 8.427], [0.452, 1.233, 10.823], [6.776, 6.735, 2.27], [1.153, 10.79, 4.948], [6.649, 6.604, 6.472], [4.306, 7.723, 8.177], [2.056, 11.648, 0.234], [5.609, 5.3, 3.819], [7.845, 5.906, 10.207], [8.94, 10.505, 10.633], [8.689, 10.52, 2.552], [3.071, 2.753, 0.664], [6.01, 4.255, 10.506], [6.809, 3.733, 7.226], [9.222, 5.161, 7.75], [10.885, 6.655, 0.529], [2.982, 4.819, 1.954], [1.448, 3.344, 10.81], [7.835, 0.326, 6.67], [9.853, 9.756, 8.693], [4.82, 8.055, 1.429], [0.633, 9.757, 0.592], [2.325, 1.555, 7.418]]}}, "run_times": ["melt and quenches on learned NEPs in LAMMPS, and an anneal on PET-MAD-S 1.6, 6 runs (106 to 107 atoms): 5,293 to 6,937 s each on 4 vCPUs (AMD EPYC).", "r²SCAN+rVV10 relaxation in VASP, 6 runs (106 to 107 atoms): 429 to 1,728 s each on 16 vCPUs (AMD EPYC, Intel Xeon).", "r²SCAN response to a field in VASP, 4 runs (106 to 107 atoms): 1,266 to 2,495 s each on 16 vCPUs (AMD EPYC, Intel Xeon).", "r²SCAN+rVV10 force constants in VASP, 4 runs (106 to 107 atoms): 519 to 726 s each on 16 vCPUs (AMD EPYC, Intel Xeon).", "r²SCAN+rVV10 elastic constants in VASP, 6 runs (106 to 107 atoms): 1,102 to 1,652 s each on 16 vCPUs (AMD EPYC, Intel Xeon).", "HSE06 levels in VASP, 4 runs (106 to 107 atoms): 129 to 145 s each on 16 vCPUs (AMD EPYC).", "r²SCAN optical spectrum in VASP, 4 runs (106 to 107 atoms): 327 to 872 s each on 16 vCPUs (AMD EPYC, Intel Xeon)."]}